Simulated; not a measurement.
{"formula": "PbHg2O4", "space_group": "C2/m", "property": "Bader charges", "method": {"name": "r²SCAN, with Bader's analysis of the density", "program": "our DFT code", "known_error": "In our tests on over 100 crystals, our DFT code's and VASP's mean charges of an element differed by 0.01 e in the median, and by about 0.3 e at most, in perchlorates, where our DFT code's match a calculation with all the electrons."}, "notes": ["Sites are numbered by element in the order of the structure's list, and are given only where an element's atoms differ by 0.05 e or more.", "A Bader charge is not an oxidation state: in a salt it's usually smaller, and in an alloy it also counts how the atoms share the space.", "Our own script averages the atoms' charges, and gives any maximum of the density on a bond between two like atoms of a non-metal or metalloid to those atoms.", "The values leave out spin–orbit coupling."], "caution": "The crystal's structure or ground state is in some doubt; see the notes after the results.", "structure": {"cell": {"a": 12.587, "b": 3.497, "c": 5.396, "beta": 112.52}, "sites": [["Pb", "2a", 0, 0, 0], ["Hg", "4i", 0.3067, 0, 0.2897], ["O", "4i", 0.1546, 0, 0.3459], ["O", "4i", 0.4436, 0, 0.179]], "relaxed_in": "r²SCAN", "starting_structure": "a calculated one from the Alexandria database"}, "values": {"mean_charges_e": {"Pb": 2.12, "Hg": 0.98, "O": -1.02}, "charges_of_unlike_sites_e": {"O1": -1.0, "O2": -1.05}, "mean_basin_volumes_Å3": {"Pb": 14.5, "Hg": 20.4, "O": 13.6}}, "ground_state": {"method": "r²SCAN", "program": "our DFT code", "energy_above_hull_meV_per_atom": 27, "magnetic_order": "none"}, "notes_on_the_results": {"notes": ["The remaining notes are on the crystal's structure and ground state.", "Learned potentials relaxed some other structures of this formula and put them higher, and DFT didn't calculate them, so one may still be lower.", "In r²SCAN, a gap as narrow as this crystal's is often half the real one, or less."]}, "run_times": {"this_property": ["Our DFT code, r²SCAN single point with Bader charges (7 atoms, 384 k-points): 39 s on 4 vCPUs (Intel Xeon)."]}}